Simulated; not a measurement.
{"formula": "La2Au3Al4Sn", "space_group": "P-4m2", "property": "Mössbauer parameters", "of": {"nucleus": "119Sn"}, "method": {"name": "r²SCAN", "program": "dft", "known_error": "In our tests its isomer shifts missed 27 measured ones by 0.12 mm/s on average, and its splittings were typically a quarter off, and too large for tin(II)."}, "notes": ["The parameters are for atoms at rest. Velocities are for the γ ray of 23.87 keV. The splitting has the sign of eQVzz, for the excited level's tabulated quadrupole moment Q of −132 mb (Stone, IAEA, INDC(NDS)-0833, 2021).", "The isomer shift is against CaSnO₃ or SnO₂, from the density at the nucleus by a straight line that is fitted to the measured shifts of 27 sites. How well it ranks similar crystals hasn't been tested.", "Spin–orbit coupling is left out, which can move the gradients at and beside Au and Sn. In our tests it moved some heavy elements' by next to nothing, and Bi's in Bi₂Se₃ by over half."], "structure": {"cell": {"a": 4.469, "c": 10.702}, "sites": [["La", "2g", 0, 0.5, 0.2563], ["Au", "1a", 0, 0, 0], ["Au", "2g", 0, 0.5, 0.6229], ["Al", "1c", 0.5, 0.5, 0.5], ["Al", "1d", 0, 0, 0.5], ["Al", "2g", 0, 0.5, 0.8543], ["Sn", "1b", 0.5, 0.5, 0]], "relaxed_in": "r²SCAN", "starting_structure": "a calculated one from the Alexandria database"}, "values": {"sites": {"Sn": {"isomer_shift_mm_per_s": 1.89, "quadrupole_splitting_mm_per_s": 1.48, "Vzz_1e21_V_per_m2": -17.9, "asymmetry": 0, "Vzz_axis": "along c"}}}, "ground_state": {"method": "r²SCAN", "program": "dft", "energy_above_hull_meV_per_atom": 11, "magnetic_order": "none"}, "notes_on_the_results": {"notes": ["By Löwdin's projections, Sn's valence shell holds 1.24 s and 2.86 p electrons, of which the p orbital along the axis of Vzz holds 1.03 electrons, and the two across it 0.92 each on average. These counts move charge from anions to cations, so they compare only between sites with like neighbours, and to about 0.03 electron. In our tests an imbalance of under 0.2 electron followed the gradient poorly. In a few test crystals an s electron was worth about +3.6 mm/s of shift, and a p electron −0.4."]}, "run_times": {"this_property": ["r²SCAN single point with electric field gradients (10 atoms, 1,960 k-points): 24 s on 16 vCPUs (AMD EPYC).", "r²SCAN single point with electric field gradients (10 atoms, 864 k-points): 49 s on 4 vCPUs (AMD EPYC).", "r²SCAN single point (10 atoms, 384 k-points): 32 s on 4 vCPUs (AMD EPYC).", "Together these used 12 vCPU-minutes."]}}